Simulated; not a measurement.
{"formula": "GaV2O5", "space_group": "P-1", "property": "surface energy and band edges", "of": {"face": "(0 1 -1)", "termination": "Ga, with half a plane of O at 0.58 Å, O at 0.72 Å and V at 1.84 Å beneath it as cut"}, "method": {"name": "r²SCAN on a slab, with HSE06 for the band edges that are marked so", "program": "dft", "known_error": "Magnets with a gap are untested, and on ten faces of other crystals ionisation energies were on average 0.8 eV too low in r²SCAN and 0.4 eV off in HSE06, and up to 1.7 and 1.1 too low."}, "notes": ["The slab was started in the crystal's magnetic order, and no other was tried at the face.", "The band edges given are the crystal's own.", "The surface stress is rough: in our test on one face of a metal, it went from 0.8 to 1.9 N/m with the mesh and the thickness.", "The moments are sizes, for each element's outermost atoms, however deep those lie. Each is within a sphere whose radius is about 0.4 of its atom's shortest bond, so a change in that bond at the face changes the value by that alone.", "The cut isn't flat, but goes round some atoms.", "The cut breaks 11.2 V–O (2.09 to 2.17 Å) and 5.6 Ga–O (1.85 to 1.86 Å) bonds per nm², for the two new faces together.", "The slab's atoms weren't shaken in DFT, so any distortion that orders the orbitals at the face may have been missed. In our tests with a U on six faces whose ions have a choice of orbitals, shaking lowered two surface energies, by 12 and 23%.", "The slab is bare and stoichiometric. A learned potential (PET-OMat) chose its cut and starting positions, from which r²SCAN relaxed it, with its middle held. A reconstruction may have been missed.", "The remaining notes are on the crystal's structure and ground state.", "r²SCAN can choose the wrong magnetic order, or give one to a crystal that really has none."], "caution": "Some of these results are doubtful; see the notes after them.", "values": {"surface_energy_J_per_m2": 1.17, "ionisation_energy_eV": 4.92, "electron_affinity_eV": 4.82, "ionisation_energy_hse06_eV": 5.11, "electron_affinity_hse06_eV": 4.71, "work_function_eV": 4.93, "gap_at_face_eV": 0.0, "tensile_surface_stress_averaged_over_directions_N_per_m": -0.5, "outer_atoms_move_out_from_slab_middle_A": {"Ga": {"least": -0.71, "greatest": -0.58}}, "moment_within_spheres_of_topmost_atoms_μB": {"V": 1.19}, "their_moment_within_spheres_in_the_crystal_μB": {"V": 1.04}}, "structure": {"cell": {"a": 5.992, "b": 8.985, "c": 9.774, "alpha": 94.9, "beta": 107.94, "gamma": 99.59}, "sites": [["Ga", "2i", 0.0596, 0.6888, 0.2755], ["Ga", "2i", 0.21, 0.6187, 0.6129], ["Ga", "2i", 0.4395, 0.3114, 0.7236], ["V", "1a", 0, 0, 0], ["V", "1d", 0.5, 0, 0], ["V", "2i", 0.0671, 0.9701, 0.6509], ["V", "2i", 0.1368, 0.646, 0.9484], ["V", "2i", 0.2874, 0.3787, 0.3851], ["V", "2i", 0.3666, 0.3529, 0.0521], ["V", "2i", 0.4327, 0.0303, 0.3498], ["O", "2i", 0.0075, 0.2406, 0.3903], ["O", "2i", 0.0601, 0.3998, 0.9182], ["O", "2i", 0.0833, 0.5438, 0.4001], ["O", "2i", 0.115, 0.0224, 0.2179], ["O", "2i", 0.1465, 0.1981, 0.6934], ["O", "2i", 0.1873, 0.3781, 0.1843], ["O", "2i", 0.2056, 0.8466, 0.9886], ["O", "2i", 0.2496, -0.0002, 0.4992], ["O", "2i", 0.2919, 0.1514, 0.0105], ["O", "2i", 0.3161, 0.6259, 0.8179], ["O", "2i", 0.3539, 0.8013, 0.3069], ["O", "2i", 0.3854, 0.978, 0.7819], ["O", "2i", 0.4117, 0.4585, 0.6003], ["O", "2i", 0.4413, 0.6002, 0.0826], ["O", "2i", 0.4956, 0.7595, 0.6091]], "relaxed_in": "r²SCAN", "starting_structure": "a calculated one from the Materials Project", "slab": {"atoms": 192, "thickness_A": 27.5, "surface_cell": {"a": 5.99, "b": 11.96, "gamma": 82.9}}}, "ground_state": {"method": "r²SCAN", "program": "dft", "energy_above_hull_meV_per_atom": 11, "magnetic_order": "antiferromagnetic"}, "notes_on_the_results": {"notes": ["Relaxing forms new Ga–O bonds of 1.96 Å in place of severed ones.", "The slab has no gap. That may be because its faces have states of their own, but also because its d or f electrons have filled other orbitals than in the crystal, so all its values are doubtful.", "HSE06 was run on a mesh that is coarse for a slab with no gap, so its band edges are less sure.", "In r²SCAN+U (U = 1 eV on V) the crystal has a gap of 0.12 eV. Here it's relaxed and cut without the U, which our slabs keep only for closed shells, or for magnets with a clear gap. The slab's d or f electrons may still have settled in other orbitals than the crystal's, which isn't checked directly.", "The remaining notes are on the crystal's structure and ground state.", "Without a U, the gap in r²SCAN of a compound with moments on an open d shell can be several times too narrow."]}, "run_times": {"this_property": ["The learned potential PET-OMat, first guess at the structure, which DFT may not use (96 atoms): 17 s on 4 vCPUs (AMD EPYC).", "The learned potential PET-OMat, screening and relaxations of candidate slabs, 5 runs: from 12 s (at most 96 atoms) to 15 min (at most 200 atoms, 6 faces) on 16 vCPUs (AMD EPYC), summing to 31 min.", "r²SCAN single point, 6 runs (spin-polarised, cell with vacuum): from 11 min (288 atoms, 10 k-points) to 52 min (288 atoms, 30 k-points) on 32 vCPUs, summing to 2.4 h.", "r²SCAN single point, 9 runs (spin-polarised): from 92 s (96 atoms, 40 k-points) to 18 min (288 atoms, 10 k-points, cell with vacuum) on 16 vCPUs (AMD EPYC), summing to 68 min.", "r²SCAN single point, out of memory, 3 runs (288 atoms, spin-polarised, cell with vacuum): from 22 s (40 k-points) to 54 s (30 k-points) on 16 vCPUs (AMD EPYC), summing to 1.8 min.", "r²SCAN relaxation in a fixed cell, 5 runs (spin-polarised, cell with vacuum): from 7.4 min (96 atoms, 8 k-points, 14 steps) to 25 min (192 atoms, 8 k-points, 10 steps) on 16 vCPUs (AMD EPYC), summing to 77 min.", "r²SCAN relaxation in a fixed cell, 6 runs (spin-polarised, cell with vacuum): from 11 min (192 atoms, 21 k-points, 6 steps) to 30 min (288 atoms, 21 k-points, 7 steps) on 32 vCPUs, summing to 2.0 h.", "r²SCAN single point with band energies, 3 runs (spin-polarised): from 19 s (96 atoms, 6 k-points, bands at 1 k-point) to 24 min (288 atoms, 10 k-points, bands at 14 k-points, cell with vacuum) on 16 vCPUs (AMD EPYC), summing to 25 min.", "HSE06 single point with band energies, 2 runs (96 atoms, 6 k-points, bands at 3 k-points, spin-polarised): 2.8 to 4.5 min each on 32 vCPUs.", "PBEsol+U single point, 2 runs (96 atoms, 3 k-points, spin-polarised): 15 to 21 s each on 16 vCPUs (AMD EPYC).", "PBEsol+U search for the lowest filling of the orbitals (96 atoms, 3 k-points, spin-polarised, light settings): 12 min on 16 vCPUs (AMD EPYC).", "HSE06 single point (96 atoms, 8 k-points, spin-polarised, cell with vacuum): 19 min on 32 vCPUs (AMD EPYC).", "Together these used 215 vCPU-hours.", "These runs were for 5 cuts of its faces together."]}}